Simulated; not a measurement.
{"material": "amorphous Sb₃₂Se₆₈", "family": "infrared chalcogenide glasses", "design": {"base": "Se", "second": "Sb", "second_percent": 32, "third": null, "third_percent": 0, "fourth": null, "fourth_percent": 0}, "nominal_atomic_percent": {"Sb": 32.0, "Se": 68.0}, "method": "One cell of this glass. A learned potential (a NEP) made a melt of about 100 atoms at 1400 K. The DFT code then cooled it on r²SCAN+rVV10's own forces, from 1200 to 300 K at 14 K/ps under 0.3 GPa, at Γ, with large-core PAW datasets, a cutoff of 300 eV, a smearing of 0.15 eV, steps of 10 fs and a loose convergence of the electrons. It then relaxed the atoms and the volume at 0 K, with its usual datasets. One cell's values scatter about the glass's. The load was chosen to bring six trial glasses near their measured densities when a learned potential cooled them. So fast a quench leaves more disorder than a real glass has, and the composition may really crystallise or unmix. The DFT code calculated the cells in r²SCAN+rVV10 at Γ, without spin. A cell counts as relaxed if no force is over 0.15 eV/Å. A learned potential proposes how the ions follow a strain or a field, and directions in which it slides are pinned. That can leave one cell's modulus a fifth too high. The moduli are Voigt's averages, an upper bound. Neighbours are counted within 0.4 Å of the sum of their covalent radii but not across four-membered rings, and their means are over the atoms. The mean bond length averages each kind of bond's median. The formation energy is from the elements' crystals, in the same build and at the same cutoff but on their own k-meshes, with no correction. The electrons' responses are plain r²SCAN's. ε∞ and the Born charges are by perturbation theory, on a shifted 2×2×2 mesh. The spectrum is the DFT code's, of independent electrons on a 2×2×2 mesh, with the empty bands raised by HSE06's shift. Tauc's line is fitted where α is 100,000 to 400,000 per cm. The index is at 1550 nm, from that spectrum alone. The index leaves out the defects' absorption, below the Tauc gap or under 0.25 eV in r²SCAN. From that cut up to the foot of the range of Tauc's fit, or to 0.2 eV above the cut if that is higher, ε₂ is capped by a curve of Tauc's form, (1 − cut/E)², which is scaled to meet the spectrum there, so that ε₂ falls to zero with no step. That shape is a choice. The cut, and the share of ε₂ that the cap keeps, are the whole glass's. A nearly gapless cell's index can be a fifth from the others'. In plain r²SCAN this cell's gap is 1.23 eV at Γ, but 1.08 eV on the spectrum's mesh, so a gap at Γ overstates its band gap.", "check_against_measurements": "None of these values has been checked against measurements.", "atoms_in_the_cell": {"Sb": 32, "Se": 68}, "density_g_per_cm3": 4.924, "youngs_modulus_gpa": null, "mean_coordination": 2.38, "mean_bond_length_angstrom": 2.585, "formation_energy_ev_per_atom": -0.129, "static_dielectric_constant": 18.673, "refractive_index": 3.079, "tauc_gap_ev": 1.489, "bulk_modulus_gpa": null, "shear_modulus_gpa": null, "electronic_dielectric_constant": 9.525, "hse06_gap_between_levels_at_gamma_ev": 1.642, "failures": [], "structure_relaxed_by_dft": {"cubic_cell_side_angstrom": 14.62, "positions_angstrom": {"Sb": [[0.723, 13.515, 8.686], [6.318, 13.768, 14.415], [11.977, 10.494, 12.636], [12.243, 2.043, 5.172], [14.382, 8.839, 10.431], [10.625, 5.414, 4.747], [2.679, 6.558, 9.806], [12.007, 0.479, 0.91], [13.836, 8.061, 6.557], [11.925, 2.937, 9.921], [1.195, 8.135, 3.046], [8.749, 0.558, 4.714], [0.518, 5.445, 12.873], [8.063, 3.963, 9.5], [5.858, 8.629, 9.321], [9.607, 11.662, 1.88], [12.008, 14.215, 8.34], [8.039, 4.677, 1.747], [4.717, 13.275, 8.857], [4.308, 4.812, 12.814], [10.268, 9.249, 8.61], [5.2, 0.181, 5.134], [12.703, 5.022, 1.511], [4.67, 3.23, 7.617], [10.207, 3.121, 13.384], [3.564, 11.922, 12.436], [11.547, 11.663, 5.435], [2.585, 1.672, 14.245], [8.273, 7.196, 12.032], [3.114, 5.32, 4.367], [9.257, 13.141, 13.08], [6.713, 8.493, 2.154]], "Se": [[10.119, 1.833, 6.614], [13.164, 4.238, 6.439], [6.538, 6.374, 0.453], [8.201, 9.834, 7.087], [7.035, 1.692, 14.426], [12.022, 8.19, 11.323], [5.944, 8.357, 11.888], [8.659, 7.197, 9.437], [13.808, 10.058, 8.196], [6.863, 10.931, 4.271], [2.263, 4.492, 14.615], [10.294, 12.326, 7.637], [3.74, 12.462, 2.88], [10.242, 5.376, 0.27], [3.676, 13.654, 14.491], [0.201, 1.52, 8.363], [9.157, 1.198, 0.972], [3.514, 7.901, 4.234], [2.17, 10.993, 2.027], [12.653, 2.45, 13.951], [9.936, 10.13, 3.936], [0.103, 6.452, 9.442], [13.733, 10.58, 1.094], [0.043, 13.751, 3.245], [7.327, 12.766, 2.858], [5.618, 10.159, 0.491], [7.39, 4.723, 11.933], [11.924, 13.451, 13.552], [6.309, 5.202, 8.061], [3.441, 0.051, 7.05], [11.407, 4.782, 11.619], [3.371, 11.208, 7.957], [7.184, 10.824, 8.98], [8.23, 6.136, 3.84], [0.57, 5.744, 3.986], [1.096, 0.995, 4.53], [11.162, 8.191, 6.372], [3.515, 9.941, 9.922], [7.274, 13.966, 6.498], [6.55, 13.125, 11.953], [10.906, 13.808, 4.017], [14.482, 2.759, 10.34], [2.687, 4.812, 6.903], [11.711, 4.872, 8.167], [8.541, 9.589, 0.615], [13.357, 13.022, 10.259], [3.311, 9.739, 0.266], [5.701, 2.753, 5.267], [2.993, 13.921, 10.74], [0.018, 14.519, 1.085], [3.777, 1.958, 1.927], [1.701, 2.537, 2.965], [10.041, 0.227, 11.224], [0.919, 11.777, 12.525], [13.775, 13.613, 6.475], [10.846, 3.244, 3.237], [6.747, 1.739, 10.032], [2.308, 7.323, 12.345], [9.563, 10.856, 11.852], [3.049, 4.115, 10.622], [0.435, 9.903, 13.92], [14.576, 9.723, 4.726], [8.503, 0.288, 9.438], [13.822, 6.864, 14.589], [4.691, 2.176, 12.849], [4.578, 11.477, 4.84], [11.977, 6.941, 3.112], [11.538, 9.666, 0.514]]}}, "notes_on_the_results": {"why_null": "Values of youngs_modulus_gpa, bulk_modulus_gpa and shear_modulus_gpa that aren't known to be sound are left out."}, "run_times": ["melt and quench on a learned NEP in LAMMPS, and an anneal on PET-MAD-S 1.6, of which only 4 hot melts are used here, 6 runs (100 atoms): 782 to 1,170 s each on 4 vCPUs (AMD EPYC, Intel Xeon).", "r²SCAN+rVV10 dynamics in the DFT code, for one of a quench's four stages, 16 runs (100 atoms): 2,436 to 10,762 s each on 16 vCPUs (AMD EPYC, Intel Xeon).", "r²SCAN+rVV10 relaxation, 4 runs (100 atoms): 344 to 625 s each on 8 vCPUs (Intel Xeon).", "r²SCAN+rVV10 elastic constants in the DFT code, with the ions' moves proposed by the learned potential PET-MAD-S 1.6, 4 runs (100 atoms): 198 to 480 s each on 16 vCPUs (AMD EPYC, Intel Xeon).", "r²SCAN optical spectrum and HSE06 levels in the DFT code, 4 runs (100 atoms): 107 to 458 s each on 16 vCPUs (AMD EPYC, Intel Xeon).", "r²SCAN response to a field in the DFT code, 4 runs (100 atoms): 529 to 1,059 s each on 16 vCPUs (Intel Xeon).", "r²SCAN+rVV10 force constants in the DFT code, along moves proposed by the learned potential PET-MAD-S 1.6, 4 runs (100 atoms): 186 to 278 s each on 16 vCPUs (AMD EPYC, Intel Xeon)."]}